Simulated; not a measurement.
{"title": "On amorphous ZrF₄, TiCl₄ hands one Cl to one Zr atom, and leaves with one of the surface's halogen atoms", "sort": "barrier of a ligand exchange", "process": "A model of a step in thermal atomic layer etching. Materials and reagents are varied systematically, so this pair needn't be a known or workable etch.", "equation": "F* + TiCl₄ → Cl* + TiFCl₃", "notation": "A star marks what is bound to the surface. Each gas is the one written molecule, though some would condense or form dimers, as those of Al and Ga do strongly.", "surface": "amorphous ZrF₄. The reacting atom is one of the top Zr atoms, chosen for its low coordination. It starts with 6 F as neighbours, of which 1 F is terminal. Only paths that hand the ligand to that atom were searched.", "series": [{"series": "On fluorides and fluorinated surfaces, TiCl₄ hands one Cl to a metal atom, and leaves with one of the surface's halogen atoms", "what_changes": "the surface", "here": "amorphous ZrF₄"}, {"series": "On surfaces of ZrF₄, TiCl₄ hands one Cl to a metal atom, and leaves with one of the surface's halogen atoms", "what_changes": "the face or the site", "here": "amorphous ZrF₄"}, {"series": "On amorphous ZrF₄, a reagent hands one Cl to one Zr atom, and leaves with one of the surface's halogen atoms", "what_changes": "the reagent", "here": "TiCl₄"}, {"series": "On amorphous ZrF₄, MCl₄ hands one Cl to one Zr atom, and leaves with one of the surface's halogen atoms", "what_changes": "the central atom M", "here": "Ti"}], "method": {"slab": "The slab is the lowest of 16 melts that were quenched within about 25 ps by the learned potential PET-MAD with D3(BJ). Both its sides were relaxed in r²SCAN+rVV10 before its lowest atoms were held. For this record DFT relaxed all but the 29 held atoms of the slab's 105 (Zr₂₁F₈₄), in a periodic cell of 11.80 by 11.80 Å at 90° (1.39 nm²) that is 27.5 Å high.", "dft": "Plane-wave PAW DFT, with a cutoff of 570 eV (around which the plane waves fade out), the Γ point alone, Gaussian smearing of 0.02 eV and a dipole correction. Each gas is one molecule in a box, at the same cutoff. Structures were converged on r²SCAN+rVV10's own forces, to 0.03 eV/Å unless a doubt says otherwise, by our optimiser, in which a learned potential only chooses the next point. Each energy is then a single point with a search for lower electronic states, magnetic ones included. The values in HSE06-D3(BJ), rev-vdW-DF2, RPBE and ωB97M-V are such single points on r²SCAN+rVV10's structures, and not those methods' own minima or saddles. RPBE has no dispersion term, so can put a state that dispersion binds, as it does a large adsorbed molecule, far too high.", "search": "Paths were searched with the potential PET-MAD (PET-MAD-S 1.6, learned from r²SCAN without spin), with D3(BJ) added. From 60 choices of reacting atoms it relaxed 224 poses with the bonds half made, tried to climb from 44 of them to saddles, and drove the bonds from 20 other starts, and found 24 paths, repeats included. The choices were of these sorts: Ti goes to a terminal F of the same Zr atom; Ti goes to a bridging F of the same Zr atom; Ti goes to a terminal F that isn't bonded to that Zr atom. 2 of the lowest paths were then tried in DFT. The record gives one that runs downhill from the gas if there is one, and otherwise the lowest, preferring those without side reactions. Each saddle has a negative curvature in DFT, and was followed down on both sides. A lower path, or another reaction altogether, may exist. Any barrier between the gas and the path's start wasn't searched for in DFT. Where a path's products lie above its saddle, it was ranked mostly by their energy in the potential. The potential also searched for deeper bound states, from about 30 starts in which the ligand had already passed. In r²SCAN+rVV10, none had a rise to the products over 0.1 eV above the path's largest.", "zero_point_terms": "They are harmonic, from the vibrations of 12 atoms at and around the reacting bonds, with all the others held.", "warnings": "The optimiser's points go through the program's interface for dynamics, which can warn of a trajectory's energy whenever the search jumps to an unrelated structure. A real change of electronic state at a given structure shows against its single point, and is then listed as a doubt."}, "known_errors": ["This sort missed our check against the temperatures at which chlorosilanes begin to exchange Cl for F on fluoride powders, which tests only an order. Over 14 cases, the path's highest point over the free reagent in r²SCAN+rVV10 put 16 of 22 like pairs (73%) in the measured order, where the mark was 75% and chance gives 50%. No other reagent or sort of surface was tested. Si(CH₃)₄, which doesn't react, lay above SiCl₄ on 5 of the 5 fluorides that have both values, where the mark was 5 of 6. No single step's measured barrier was found.", "A search with twice the effort and another seed led DFT to a highest saddle or a product over 0.1 eV lower in 8 of 28 repeated cases (by up to 1.19 eV), and to another sort of outcome in 3. On bare oxides alone, it found a lower one in 4 of 7. A finer k-mesh changed 14 cases' energies by 0.003 eV on average (0.4% of their mean size), and by at most 0.01.", "Molecules and crystals passed our check of the changes between like cases, against measured or tabulated enthalpies, which include the vibrations that these energies lack. r²SCAN+rVV10's mean errors, with their shares of the enthalpies' mean size, were 0.17 eV (5%) for 19 sublimations of halides, 0.10 eV (9%) for 13 gaseous dimers and adducts, 0.31 eV (33%) for 9 gas reactions that each exchange two to four F for Cl (half of it from InF₃ alone) and 0.33 eV (35%) for 4 reactions that form gaseous acetylacetonates. In the first two groups its values mostly lie above the enthalpies. On r²SCAN+rVV10's structures the four shares were 4, 8, 50 and 52% in HSE06-D3(BJ); 11, 10, 39 and 46% in rev-vdW-DF2; 43, 42, 41 and 53% in RPBE; 4, 5, 35 and 24% in ωB97M-V.", "Energies are electronic ones, extrapolated to no smearing, with no zero-point, thermal or entropy terms and no spin–orbit coupling. They hold for this slab and coverage, and the slab's size wasn't varied for this case."], "doubts": ["An amorphous surface has many unlike sites, and this is one site of one small model.", "Some of these results are doubtful; see the notes after them."], "reacting_bonds": {"site_and_mechanism": "Ti goes to a terminal F of the same Zr atom", "bonds_to_form": ["Cl110–Zr91", "Ti106–F26"], "bonds_to_break": ["Ti106–Cl110"], "bonds_free_to_break_or_stay": ["F26–Zr91"]}, "outcome": "One saddle was found on the path. The step's largest rise is from the path's end to the products apart.", "values": [{"quantity": "barrier", "definition": "The energy of the saddle less that of intermediate 1.", "eV": {"r²SCAN+rVV10": 0.02, "HSE06-D3(BJ)": 0.03, "rev-vdW-DF2": 0.03, "RPBE": 0.06, "ωB97M-V": 0.0}, "agreement": "The slab's 4 methods with dispersion span 0.03 eV.", "zero_point_term_to_add_eV": {"r²SCAN+rVV10": -0.01}}, {"quantity": "saddle's energy from the gas", "definition": "The energy of the saddle less that of the reactants apart. It's negative where the saddle lies below the gas's level.", "eV": {"r²SCAN+rVV10": -0.56, "HSE06-D3(BJ)": -0.54, "rev-vdW-DF2": -0.29, "RPBE": 0.57, "ωB97M-V": -0.54}, "agreement": "The slab's 4 methods with dispersion agree on the sign, and span 0.27 eV, or 48% of r²SCAN+rVV10's value. RPBE, without dispersion, has the opposite sign to r²SCAN+rVV10.", "zero_point_term_to_add_eV": {"r²SCAN+rVV10": 0.03}}, {"quantity": "reverse barrier", "definition": "The energy of the saddle less that of the path's end.", "eV": {"r²SCAN+rVV10": 0.08, "HSE06-D3(BJ)": 0.03, "rev-vdW-DF2": 0.0, "RPBE": -0.21, "ωB97M-V": 0.07}, "agreement": "The slab's 4 methods with dispersion span 0.08 eV. RPBE, without dispersion, has the opposite sign to r²SCAN+rVV10.", "zero_point_term_to_add_eV": {"r²SCAN+rVV10": -0.01}}, {"quantity": "largest rise", "definition": "Each method's own largest rise from one state to a later one, between the reactants and the products, among the states that it calculated. In r²SCAN+rVV10 it's from the path's end to the products apart.", "eV": {"r²SCAN+rVV10": 0.68, "HSE06-D3(BJ)": 0.62, "rev-vdW-DF2": 0.39, "RPBE": 0.78, "ωB97M-V": 0.65}, "agreement": "The slab's 4 methods with dispersion span 0.29 eV, or 43% of r²SCAN+rVV10's value.", "zero_point_term_to_add_eV": {"r²SCAN+rVV10": -0.03}}, {"quantity": "adsorption energy", "definition": "The energy of intermediate 1 less that of the reactants apart. It's negative where the gas binds. That state is a chemically bound adduct, with Ti106–F26 formed. Only places near the reacting sites were searched.", "eV": {"r²SCAN+rVV10": -0.58, "HSE06-D3(BJ)": -0.57, "rev-vdW-DF2": -0.32, "RPBE": 0.5, "ωB97M-V": -0.54}, "agreement": "The slab's 4 methods with dispersion agree on the sign, and span 0.26 eV, or 45% of r²SCAN+rVV10's value. RPBE, without dispersion, has the opposite sign to r²SCAN+rVV10.", "zero_point_term_to_add_eV": {"r²SCAN+rVV10": 0.04}}, {"quantity": "reaction energy", "definition": "The energy of the products apart less that of the reactants apart. It's negative where the step releases energy. The surface after was relaxed from this path's end, and may not be in its lowest form.", "eV": {"r²SCAN+rVV10": 0.04, "HSE06-D3(BJ)": 0.04, "rev-vdW-DF2": 0.07, "RPBE": 0.1, "ωB97M-V": 0.04}, "agreement": "The slab's 4 methods with dispersion agree on the sign, and span 0.03 eV. RPBE, without dispersion, has the same sign as r²SCAN+rVV10.", "zero_point_term_to_add_eV": {"r²SCAN+rVV10": 0.0}}, {"quantity": "reaction energy before anything leaves", "definition": "The energy of the path's end less that of the reactants apart.", "eV": {"r²SCAN+rVV10": -0.64, "HSE06-D3(BJ)": -0.58, "rev-vdW-DF2": -0.3, "RPBE": 0.78, "ωB97M-V": -0.61}, "agreement": "The slab's 4 methods with dispersion agree on the sign, and span 0.34 eV, or 53% of r²SCAN+rVV10's value. RPBE, without dispersion, has the opposite sign to r²SCAN+rVV10.", "zero_point_term_to_add_eV": {"r²SCAN+rVV10": 0.04}}, {"quantity": "desorption energy of what leaves", "definition": "The energy of the products apart less that of the path's end. It includes the surface's relaxation afterwards, and no barrier to it was searched for.", "eV": {"r²SCAN+rVV10": 0.68, "HSE06-D3(BJ)": 0.62, "rev-vdW-DF2": 0.37, "RPBE": -0.68, "ωB97M-V": 0.65}, "agreement": "The slab's 4 methods with dispersion agree on the sign, and span 0.31 eV, or 46% of r²SCAN+rVV10's value. RPBE, without dispersion, has the opposite sign to r²SCAN+rVV10.", "zero_point_term_to_add_eV": {"r²SCAN+rVV10": -0.03}}], "rate_constants": {"about": "log₁₀ of rates in s⁻¹ over one saddle at one site, by harmonic transition-state theory. Each takes its method's energies, and r²SCAN+rVV10's quantum vibrations of the atoms that the zero-point terms cover, with those under 50 cm⁻¹ raised to that. The spread is that of the methods with dispersion. It isn't the whole error, since tunnelling, other paths, anharmonic motion and the other atoms' entropy are left out. None is given where a barrier is too low for the theory, or from a molecule that the method binds by under 3kT. They haven't been checked against measurements, and aren't rates of growth or etching.", "tables": [{"of": "From the gas over the saddle. It's for a free site and an ideal gas at 1 Torr, and holds while adsorbed molecules mostly desorb again. None is given where they would mostly fill the site. The products lie above this saddle, so the whole step can be far slower.", "rates": [{"celsius": 150, "log10_per_second": {"r²SCAN+rVV10": null, "HSE06-D3(BJ)": null, "rev-vdW-DF2": 2.9, "RPBE": -7.3, "ωB97M-V": null}}, {"celsius": 250, "log10_per_second": {"r²SCAN+rVV10": null, "HSE06-D3(BJ)": null, "rev-vdW-DF2": 2.4, "RPBE": -5.8, "ωB97M-V": null}}, {"celsius": 350, "log10_per_second": {"r²SCAN+rVV10": 4.3, "HSE06-D3(BJ)": 4.1, "rev-vdW-DF2": 2.1, "RPBE": -4.8, "ωB97M-V": 4.1}, "spread_in_decades": 2.2}]}, {"of": "Backwards from the path's end over the saddle. The molecule can desorb instead, so this doesn't rank gases by how readily they react.", "rates": [{"celsius": 150, "log10_per_second": {"r²SCAN+rVV10": 11.7, "HSE06-D3(BJ)": null, "rev-vdW-DF2": null, "RPBE": null, "ωB97M-V": 11.8}}, {"celsius": 250, "log10_per_second": {"r²SCAN+rVV10": 11.9, "HSE06-D3(BJ)": null, "rev-vdW-DF2": null, "RPBE": null, "ωB97M-V": 12.0}}, {"celsius": 350, "log10_per_second": {"r²SCAN+rVV10": 12.0, "HSE06-D3(BJ)": null, "rev-vdW-DF2": null, "RPBE": null, "ωB97M-V": 12.1}}]}]}, "notes": ["Where two minima follow each other on the path, the saddle between them wasn't located. They can differ in conformation or in bonding.", "The bond Ti106–F26 is already made at the path's start, so the reagent is chemically bound there, and any barrier to that bond's forming is unknown."], "states": {"about": "All of these are r²SCAN+rVV10's, unless a key names another method. An atom's number is its place in the cell, and a bonded neighbour is any atom within about 1.3 times the sum of the covalent radii, which at a saddle can be a mere contact. Energies count from the surface before the step, with any arriving gas far away. An imaginary wavenumber is from DFT's curvature along a direction that the optimiser's model gave, so its size is a lower limit. A slab's gap and edges are those of the whole thin slab at its k-points, surface states and underside included, so they aren't the material's own. Where a molecule has no bound empty level, its LUMO is a state of its box. The dipole is the whole cell's, and is positive where its positive end is on top.", "in_order": [{"state": "the surface before the step", "is": "a minimum", "lengths_Å": {"F26–Zr91": 1.87}, "bonded_neighbours_Å": {"F26": "Zr91 1.87", "Zr91": "F26 1.87, F61 2.02, F31 2.03, F56 2.04, F35 2.05, F71 2.12"}, "bader_charges_e": {"F26": -0.65, "Zr91": 2.89}, "gap_eV": {"r²SCAN+rVV10": 5.57, "HSE06-D3(BJ)": 7.06}, "band_edges_from_the_vacuum_eV": {"r²SCAN+rVV10": {"highest_filled": -10.66, "lowest_empty": -5.09}, "HSE06-D3(BJ)": {"highest_filled": -11.84, "lowest_empty": -4.78}}, "dipole_e_Å": -0.31}, {"state": "the arriving gas", "is": "a molecule of TiCl₄", "lengths_Å": {"Ti106–Cl110": 2.17}, "bonded_neighbours_Å": {"Ti106": "Cl107 2.17, Cl110 2.17, Cl109 2.17, Cl108 2.17", "Cl110": "Ti106 2.17"}, "bader_charges_e": {"Ti106": 2.03, "Cl110": -0.51}, "homo_lumo_gap_eV": {"r²SCAN+rVV10": 4.07, "HSE06-D3(BJ)": 5.11}}, {"state": "the path's start", "is": "a minimum", "energy_eV": -0.58, "lengths_Å": {"Cl110–Zr91": 2.59, "Ti106–F26": 2.06, "Ti106–Cl110": 2.41, "F26–Zr91": 2.04}}, {"state": "intermediate 1", "is": "a minimum", "energy_eV": -0.58, "lengths_Å": {"Cl110–Zr91": 2.47, "Ti106–F26": 1.92, "Ti106–Cl110": 2.66, "F26–Zr91": 2.14}, "bonded_neighbours_Å": {"F26": "Ti106 1.92, Zr91 2.14", "Zr91": "F61 2.02, F56 2.04, F31 2.05, F71 2.09, F35 2.10, F26 2.14, Cl110 2.47", "Ti106": "F26 1.92, Cl108 2.16, Cl107 2.17, Cl109 2.17, Cl110 2.66", "Cl110": "Zr91 2.47, Ti106 2.66"}, "bader_charges_e": {"F26": -0.72, "Zr91": 2.85, "Ti106": 2.1, "Cl110": -0.61}, "gap_eV": {"r²SCAN+rVV10": 3.48, "HSE06-D3(BJ)": 4.52}, "dipole_e_Å": 0.01}, {"state": "the saddle", "is": "a saddle", "energy_eV": -0.56, "lengths_Å": {"Cl110–Zr91": 2.4, "Ti106–F26": 1.86, "Ti106–Cl110": 3.06, "F26–Zr91": 2.22}, "angles_deg": {"Ti106–Cl110–Zr91": 85, "F26–Zr91–Cl110": 75, "Cl110–Ti106–F26": 65, "Zr91–F26–Ti106": 131}, "imaginary_wavenumber_per_cm": 31, "bonded_neighbours_Å": {"F26": "Ti106 1.86, Zr91 2.22", "Zr91": "F61 2.04, F31 2.04, F56 2.05, F35 2.09, F71 2.11, F26 2.22, Cl110 2.40", "Ti106": "F26 1.86, Cl109 2.16, Cl107 2.16, Cl108 2.16", "Cl110": "Zr91 2.40"}, "bader_charges_e": {"F26": -0.71, "Zr91": 2.83, "Ti106": 2.11, "Cl110": -0.61}, "gap_eV": {"r²SCAN+rVV10": 3.64, "HSE06-D3(BJ)": 4.69}, "dipole_e_Å": 0.12}, {"state": "the path's end", "is": "a minimum", "energy_eV": -0.64, "lengths_Å": {"Cl110–Zr91": 2.34, "Ti106–F26": 1.89, "Ti106–Cl110": 3.87, "F26–Zr91": 2.22}, "bonded_neighbours_Å": {"F26": "Ti106 1.89, Zr91 2.22", "Zr91": "F31 2.05, F56 2.07, F61 2.07, F35 2.11, F71 2.13, F26 2.22, Cl110 2.34", "Ti106": "F26 1.89, F43 2.23, Cl108 2.17, Cl107 2.17, Cl109 2.17", "Cl110": "Zr91 2.34"}, "bader_charges_e": {"F26": -0.72, "Zr91": 2.81, "Ti106": 2.15, "Cl110": -0.57}, "gap_eV": {"r²SCAN+rVV10": 3.45, "HSE06-D3(BJ)": 4.49}, "dipole_e_Å": -0.14, "other_bonds_since_the_reactants": "F43–Ti106 formed"}, {"state": "the surface after the step", "is": "a minimum", "lengths_Å": {"Cl110–Zr91": 2.32}, "bonded_neighbours_Å": {"Zr91": "F61 2.02, F31 2.03, F56 2.04, F35 2.05, F71 2.11, Cl110 2.32", "Cl110": "Zr91 2.32"}, "bader_charges_e": {"Zr91": 2.79, "Cl110": -0.57}, "gap_eV": {"r²SCAN+rVV10": 4.58, "HSE06-D3(BJ)": 5.58}, "band_edges_from_the_vacuum_eV": {"r²SCAN+rVV10": {"highest_filled": -9.61, "lowest_empty": -5.03}, "HSE06-D3(BJ)": {"highest_filled": -10.29, "lowest_empty": -4.71}}, "dipole_e_Å": -0.26}, {"state": "the leaving gas", "is": "a molecule of TiCl₃F", "lengths_Å": {"Ti106–F26": 1.74}, "bonded_neighbours_Å": {"F26": "Ti106 1.74", "Ti106": "F26 1.74, Cl107 2.18, Cl108 2.18, Cl109 2.18"}, "bader_charges_e": {"F26": -0.59, "Ti106": 2.13}, "homo_lumo_gap_eV": {"r²SCAN+rVV10": 4.17, "HSE06-D3(BJ)": 5.21}}]}, "structures": {"about": "Positions in Å of the reacting groups and the atoms that hold them, with the vacuum along +z. The minima and saddles are r²SCAN+rVV10's. The slab is periodic in its plane, so two bonded atoms may be printed a cell apart.", "the path's start": "F26 10.95 5.74 17.30; F31 10.24 4.98 15.03; F35 14.18 5.22 15.14; F43 11.58 9.72 16.26; F56 12.24 7.38 15.40; F61 12.38 3.38 15.56; F71 12.27 5.48 13.63; Zr91 12.16 5.37 15.70; Ti106 11.64 6.09 19.21; Cl107 12.97 6.27 20.93; Cl108 10.17 4.68 19.95; Cl109 10.85 8.10 19.07; Cl110 13.55 5.44 17.89", "the saddle": "F26 10.68 6.59 16.90; F31 10.23 4.91 15.11; F35 14.15 5.22 15.23; F43 11.62 9.61 16.28; F56 12.42 7.37 15.28; F61 12.35 3.40 15.39; F71 12.28 5.47 13.61; Zr91 12.12 5.40 15.70; Ti106 10.79 7.29 18.62; Cl107 12.56 8.38 19.21; Cl108 10.16 5.90 20.16; Cl109 9.22 8.76 18.54; Cl110 12.84 5.11 17.98", "the path's end": "F26 10.85 6.87 16.81; F31 10.22 4.98 15.15; F35 14.16 5.22 15.17; F43 11.61 9.38 16.34; F56 12.56 7.38 15.17; F61 12.33 3.42 15.27; F71 12.26 5.47 13.58; Zr91 12.14 5.43 15.72; Ti106 10.81 8.25 18.10; Cl107 12.65 8.90 19.04; Cl108 9.99 6.96 19.64; Cl109 9.25 9.76 17.99; Cl110 12.82 4.96 17.90"}, "notes_on_the_results": {"doubts": ["In intermediate 1 a ligand has all but passed to the reacting atom, so the adsorption energy includes most of its transfer."]}, "run_times": ["search for a molecule's low forms with the learned potential OrbMol-v2, 2 runs (5 atoms): 14 to 16 s each on 8 vCPUs (AMD EPYC).", "search for the step's paths with the learned potential PET-MAD and D3(BJ) (110 atoms): 4,436 s on 16 vCPUs (Intel Xeon).", "r²SCAN+rVV10 relaxation, with the learned potential PET-MAD choosing the steps, 12 runs (105 to 110 atoms): 55 to 258 s each on 16 vCPUs (AMD EPYC, Intel Xeon).", "r²SCAN+rVV10 single point, with a search for lower electronic states, 16 runs (105 to 110 atoms): 82 to 310 s each on 16 vCPUs (AMD EPYC, AMD EPYC 9755, Intel Xeon).", "r²SCAN+rVV10 relaxation of a molecule in the DFT code, with the learned potential PET-MAD choosing the steps, 3 runs (5 atoms): 20 to 30 s each on 8 vCPUs (AMD EPYC).", "r²SCAN+rVV10 single point of a molecule in the DFT code, with a search for lower electronic states, 5 runs (5 atoms): 30 to 44 s each on 8 vCPUs (AMD EPYC).", "r²SCAN+rVV10 search for saddles and their ends in the DFT code, with the learned potential PET-MAD choosing the steps (110 atoms): 2,235 s on 16 vCPUs (AMD EPYC).", "rev-vdW-DF2 single point of a molecule in the DFT code, with a search for lower electronic states, 4 runs (5 atoms): 15 to 27 s each on 8 vCPUs (AMD EPYC).", "RPBE single point of a molecule in the DFT code, with a search for lower electronic states, 4 runs (5 atoms): 8 to 14 s each on 8 vCPUs (AMD EPYC).", "HSE06-D3(BJ) single point of a molecule in the DFT code, with a search for lower electronic states, 2 runs (5 atoms): 21 to 23 s each on 8 vCPUs (AMD EPYC).", "ωB97M-V single point of a molecule in the DFT code, with a search for lower electronic states, 2 runs (5 atoms): 53 to 58 s each on 8 vCPUs (AMD EPYC).", "rev-vdW-DF2 single point, with a search for lower electronic states, 3 runs (105 atoms): 73 to 114 s each on 16 vCPUs (AMD EPYC, Intel Xeon).", "RPBE single point, with a search for lower electronic states, 3 runs (105 atoms): 38 to 66 s each on 16 vCPUs (AMD EPYC, Intel Xeon).", "HSE06-D3(BJ) single point, with a search for lower electronic states, 3 runs (105 atoms): 17 to 22 s each on one H100.", "ωB97M-V single point, with a search for lower electronic states (105 atoms): 3,645 s on 16 vCPUs (Intel Xeon).", "rev-vdW-DF2 single points on 4 structures in the DFT code, with a search for lower electronic states (110 atoms): 287 s on 16 vCPUs (AMD EPYC 9755).", "RPBE single points on 4 structures in the DFT code, with a search for lower electronic states (110 atoms): 471 s on 16 vCPUs (Intel Xeon).", "HSE06-D3(BJ) single points on 4 structures in the DFT code, with a search for lower electronic states (110 atoms): 67 s on one H100.", "ωB97M-V single points on 4 structures in the DFT code, with a search for lower electronic states (110 atoms): 169 s on one H100.", "r²SCAN+rVV10 force constants by finite differences in the DFT code, 5 runs (105 to 110 atoms): 615 to 1,483 s each on 16 vCPUs (AMD EPYC, AMD EPYC 9755, Intel Xeon).", "r²SCAN+rVV10 force constants by finite differences in the DFT code, 2 runs (5 atoms): 84 to 97 s each on 8 vCPUs (AMD EPYC).", "search for bound states with the learned potential PET-MAD and D3(BJ) (110 atoms): 408 s on 16 vCPUs (AMD EPYC).", "ωB97M-V single point, with a search for lower electronic states, 2 runs (105 atoms): 43 to 52 s each on one H100.", "search for low forms with the learned potential PET-MAD and D3(BJ) (105 atoms): 973 s on 16 vCPUs (AMD EPYC).", "r²SCAN+rVV10 relaxation of a molecule in the DFT code, with the learned potential OrbMol-v2 choosing the steps, 2 runs (5 atoms): 15 to 17 s each on 16 vCPUs (AMD EPYC).", "HSE06-D3(BJ) single point of a molecule in the DFT code, with a search for lower electronic states (5 atoms): 10 s on one H100.", "ωB97M-V single point of a molecule in the DFT code, with a search for lower electronic states, 2 runs (5 atoms): 13 to 16 s each on one H200.", "HSE06-D3(BJ) single point of a molecule in the DFT code, with a search for lower electronic states (5 atoms): 14 s on one H200."]}